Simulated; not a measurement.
{"formula": "HfTeO5", "space_group": "C2/c", "property": "dielectric response", "method": {"name": "r²SCAN perturbation theory, at 0 K", "program": "dft", "known_error": "In our tests against measurements, in r²SCAN, electronic permittivities under 5, in transition metals' compounds, were typically 10% off (4 crystals), and static ones under 20 were 4% off (85, mostly measured at room temperature)."}, "notes": ["The indices and the reflectance, at normal incidence, hold well below the gap and above the vibrations, and the polarisability is by Clausius and Mossotti's relation. A single permittivity is a mean over directions, and the single index and the reflectance follow from the mean electronic permittivity. The principal indices are listed lowest first, and the birefringence is their spread.", "Tensors have x along a and y in the plane of a and b, and a Born tensor is that of the atom at its site's listed position, with a row for each direction of the field. An element's sites are numbered in the structure's order.", "The listed frequencies are harmonic, at Γ and transverse, with each degenerate set given once. Stability away from Γ wasn't calculated.", "The values leave out spin–orbit coupling.", "The remaining notes are on the crystal's structure and ground state.", "The gap in r²SCAN is typically 20 to 30% too narrow, by our tests."], "values": {"static_permittivity": 15.5, "electronic_permittivity": 4.12, "ionic_permittivity": 11.4, "refractive_index": 2.03, "principal_refractive_indices": [1.963, 2.016, 2.106], "birefringence": 0.143, "reflectance_below_the_gap": 0.115, "electronic_polarisability_Å3_per_formula_unit": 10.6, "static_permittivity_tensor": [[15.6, 0, -1.5], [0, 13.8, 0], [-1.5, 0, 17.0]], "electronic_permittivity_tensor": [[4.32, 0, 0.23], [0, 4.06, 0], [0.23, 0, 3.96]], "born_charges_e": [{"site": "Hf", "mean": 5.55, "tensor": [[6.26, 0, 0.51], [0, 5.08, 0], [0.63, 0, 5.3]]}, {"site": "Te", "mean": 6.07, "tensor": [[6.3, -0.51, 0.33], [-0.1, 5.99, 0.34], [0.23, 0.54, 5.92]]}, {"site": "O1", "mean": -2.33, "tensor": [[-1.71, 0, 0.71], [0, -2.37, 0], [0.73, 0, -2.9]]}, {"site": "O2", "mean": -2.3, "tensor": [[-1.54, -0.29, 0.47], [-0.16, -3.02, 0.42], [0.46, 0.53, -2.33]]}, {"site": "O3", "mean": -2.35, "tensor": [[-3.88, -0.22, -1.24], [-0.02, -1.33, -0.01], [-1.25, -0.08, -1.83]]}], "infrared_active_frequencies_cm-1": [121, 168, 191, 220, 242, 252, 255, 285, 313, 321, 342, 355, 363, 365, 453, 498, 654, 700, 769, 797, 881], "permittivity_that_each_adds": [1.6, 0.03, 0.25, 1.88, 1.81, 1.63, 0.0, 0.56, 0.13, 0.02, 0.66, 0.33, 0.04, 0.45, 0.1, 0.57, 0.25, 0.23, 0.72, 0.07, 0.02], "other_optical_frequencies_cm-1": [95, 113, 134, 160, 164, 196, 286, 352, 358, 394, 395, 439, 505, 691, 698, 705, 892, 894], "highest_polar_longitudinal_frequency_cm-1": 972}, "structure": {"cell": {"a": 8.514, "b": 6.193, "c": 7.339, "beta": 115.41}, "sites": [["Hf", "4e", 0, 0.4636, 0.25], ["Te", "4a", 0, 0, 0], ["O", "4e", 0, 0.1047, 0.25], ["O", "8f", 0.0122, 0.3045, 0.966], ["O", "8f", 0.2409, 0.023, 0.6256]], "relaxed_in": "r²SCAN", "starting_structure": "a calculated one from the Alexandria database"}, "ground_state": {"method": "r²SCAN", "program": "dft", "energy_above_hull_meV_per_atom": 0, "magnetic_order": "none"}, "notes_on_the_results": {"notes": ["Of the 11.4 that the ions add to the mean permittivity, 1.88 comes from the vibration at 220 cm⁻¹ (kinetic energy 53% O and 37% Hf), 1.81 from that at 242 cm⁻¹ (49% O, 39% Hf and 12% Te) and 1.63 from that at 252 cm⁻¹ (77% O and 22% Te). The lowest vibration that adds 0.1 or more is at 121 cm⁻¹ (52% Hf, 34% Te and 14% O), and adds 1.60. The polar vibrations' mean frequency, weighted by what each adds and taken over inverse squares, is 219 cm⁻¹.", "The lowest optical vibration's kinetic energy is 99% O, and the highest one's 99% O.", "The structure's symmetry forbids piezoelectricity."]}, "run_times": {"this_property": ["r²SCAN DFPT Γ-point phonons, permittivity and Born charges with their ground state (14 atoms, 98 k-points, further k-points of its own for the field's response): 2.7 min on 4 vCPUs (Intel Xeon 6975P-C)."]}}